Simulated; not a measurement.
{"formula": "C3H5NO2SZn", "space_group": "P2_12_12_1", "property": "electric field gradients and quadrupole couplings", "method": {"name": "r²SCAN+rVV10", "program": "dft", "known_error": "In our tests on 74 crystals, 83 quadrupole couplings of various elements lay typically 10% from the measured ones, and within 25% four times in five, though small ones can be far off."}, "notes": ["The gradients are for atoms at rest. Vzz is the tensor's principal value of largest size. A coupling is the size of eQVzz/h, for the isotope's tabulated quadrupole moment Q (Stone, IAEA, INDC(NDS)-0833, 2021). A site's number counts its element's sites in the structure's order.", "Our tests had no ²H, and no ¹⁴N in a molecule. Where water or a CH₃, NH₃ or NH₄ group turns, a measured coupling is an average, and can be far smaller.", "The remaining notes are on the crystal's structure and ground state.", "The gap in r²SCAN+rVV10 is typically 20 to 30% too narrow, by our tests."], "structure": {"cell": {"a": 5.931, "b": 8.739, "c": 9.35}, "sites": [["N", "4a", 0.1788, 0.2069, 0.24], ["H", "4a", 0.0204, 0.2256, 0.2774], ["H", "4a", 0.1342, 0.3672, 0.7242], ["H", "4a", 0.1936, 0.1933, 0.6341], ["H", "4a", 0.162, 0.8231, 0.9396], ["H", "4a", 0.1891, 0.0916, 0.2251], ["Zn", "4a", 0.2295, 0.3221, 0.0505], ["C", "4a", 0.0815, 0.2487, 0.7105], ["C", "4a", 0.1582, 0.7439, 0.8486], ["C", "4a", 0.2277, 0.5861, 0.9028], ["O", "4a", 0.0966, 0.5228, 0.9941], ["O", "4a", 0.094, 0.4706, 0.358], ["S", "4a", 0.1083, 0.1454, 0.88]], "relaxed_in": "r²SCAN+rVV10", "starting_structure": "a measured one from the Crystallography Open Database"}, "values": {"sites": {"N": {"Vzz_1e21_V_per_m2": -5.78, "asymmetry": 0.41, "Vzz_axis": "at 65° to the line to its nearest atom, an H", "isotope": "14N", "quadrupole_coupling_size_MHz": 2.86, "highest_NQR_line_MHz": 2.44}, "H1": {"Vzz_1e21_V_per_m2": 3.56, "asymmetry": 0.09, "isotope": "2H", "quadrupole_coupling_size_MHz": 0.246, "highest_NQR_line_MHz": 0.19}, "H2": {"Vzz_1e21_V_per_m2": 2.73, "asymmetry": 0.03, "isotope": "2H", "quadrupole_coupling_size_MHz": 0.189, "highest_NQR_line_MHz": 0.143}, "H3": {"Vzz_1e21_V_per_m2": 2.76, "asymmetry": 0.03, "isotope": "2H", "quadrupole_coupling_size_MHz": 0.191, "highest_NQR_line_MHz": 0.145}, "H4": {"Vzz_1e21_V_per_m2": 2.59, "asymmetry": 0.03, "isotope": "2H", "quadrupole_coupling_size_MHz": 0.179, "highest_NQR_line_MHz": 0.135}, "H5": {"Vzz_1e21_V_per_m2": 3.39, "asymmetry": 0.07, "isotope": "2H", "quadrupole_coupling_size_MHz": 0.234, "highest_NQR_line_MHz": 0.18}, "Zn": {"Vzz_1e21_V_per_m2": 5.52, "asymmetry": 0.65, "isotope": "67Zn", "quadrupole_coupling_size_MHz": 16.3, "highest_NQR_line_MHz": 4.57}, "C1": {"Vzz_1e21_V_per_m2": 2.54, "asymmetry": 0.52}, "C2": {"Vzz_1e21_V_per_m2": 2.29, "asymmetry": 0.41}, "C3": {"Vzz_1e21_V_per_m2": 3.8, "asymmetry": 0.38}, "O1": {"Vzz_1e21_V_per_m2": 10.0, "asymmetry": 0.77, "isotope": "17O", "quadrupole_coupling_size_MHz": 6.21, "highest_NQR_line_MHz": 1.71}, "O2": {"Vzz_1e21_V_per_m2": -13.7, "asymmetry": 0.23, "isotope": "17O", "quadrupole_coupling_size_MHz": 8.46, "highest_NQR_line_MHz": 2.51}, "S": {"Vzz_1e21_V_per_m2": 17.6, "asymmetry": 0.19, "isotope": "33S", "quadrupole_coupling_size_MHz": 29.5, "highest_NQR_line_MHz": 14.8}}}, "ground_state": {"method": "r²SCAN+rVV10", "program": "dft", "energy_above_hull_meV_per_atom": 161, "magnetic_order": "none"}, "notes_on_the_results": {"notes": ["By Löwdin's projections, N's p orbital along the axis of Vzz holds 1.69 electrons, and the two across it 1.28 each on average. These counts move charge from anions to cations, so they compare only between sites with like neighbours, and to about 0.03 electron. In our tests such counts followed large changes of a gradient, but not always those of about 10%."]}, "run_times": {"this_property": ["r²SCAN+rVV10 single point with electric field gradients (52 atoms, 90 k-points): 23 s on 16 vCPUs (AMD EPYC).", "r²SCAN+rVV10 single point (52 atoms, 90 k-points): 29 s on 16 vCPUs (AMD EPYC).", "Together these used 14 vCPU-minutes."]}}